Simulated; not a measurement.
{"material": "amorphous B₅₆Si₄₄ oxide", "family": "silicate glasses and oxynitrides", "design": {"base": "Si", "second": "B", "second_percent": 56, "third": null, "third_percent": 0, "fourth": null, "fourth_percent": 0, "nitrogen": 0}, "nominal_atomic_percent": {"B": 20.59, "O": 63.24, "Si": 16.18}, "method": "One cell of this glass, which learned potentials quenched from the melt and DFT then relaxed. One cell's values scatter about the glass's. Springs kept the hot anions from pairing. So fast a quench leaves more disorder than a real glass has, and the composition may really crystallise or unmix. VASP then calculated the cells in r²SCAN+rVV10 at one k-point, without spin. A learned potential proposes how the ions follow a strain or a field, and directions in which it slides are pinned. That can leave one cell's modulus a fifth too high. The moduli are Voigt's averages, an upper bound. Neighbours are counted within 1.32 times the cation's usual distance to its three nearest anions, and their means are over the cations. The mean bond length averages each kind of bond's median. The formation energy is from the elements' crystals and molecules, with no correction. The electrons' responses are plain r²SCAN's. The spectrum is of independent electrons on a finer mesh, with the empty bands raised by HSE06's shift. Tauc's line is fitted where α is 30,000 to 200,000 per cm, and no gap is given where it ends well below the cells' lowest transitions. The index is at 633 nm, from ε∞ in a finite field, with that spectrum's dispersion.", "check_against_measurements": {"summary": "Against measurements on dense films and bulk glasses of oxides and oxynitrides, this method's mean error, and its root-mean-square error in a change, were: density 1% low and 5% (45 cases); Young's modulus 18% low and 21% (29 cases); index 1% high and 3% (34 cases); dielectric constant κ 3% low and 37% (76 cases); Tauc gap 13% low and 23% (31 cases, and 1 with no value). Over amorphous materials of all sorts, they were 1% high and 2% for 50 bond lengths, and 1% high and 13% for 53 coordination numbers. No formation energy or thermal conductivity was compared.", "properties": {"density": {"bar": "met", "least_change_taken_as_resolved": "12%"}, "Young's modulus": {"bar": "missed, with an error in a change of 21% (23% among films), against a bar of 11% and 64% for predicting no change", "least_change_taken_as_resolved": "26%"}, "refractive index": {"bar": "missed, with an error in a change of 4.1% among films, against a bar of 3.5% and 19% for predicting no change", "least_change_taken_as_resolved": "7%"}, "dielectric constant κ": {"bar": "missed, with an error in a change of 37% (45% among films), against a bar of 15% and 90% for predicting no change", "least_change_taken_as_resolved": "57%"}, "Tauc gap": {"bar": "missed, with an error in a change of 23%, against a bar of 9% and 39% for predicting no change", "least_change_taken_as_resolved": "26%"}, "mean bond length": {"bar": "missed, with an error in a change of 2.7% among films, against a bar of 2% and 22% for predicting no change", "least_change_taken_as_resolved": "4%"}, "mean coordination number": {"bar": "missed, with an error in a change of 13% (15% among films), against a bar of 10% and 69% for predicting no change", "least_change_taken_as_resolved": "17%"}}}, "atoms_in_the_cell": {"B": 22, "O": 65, "Si": 16}, "density_g_per_cm3": 2.077, "youngs_modulus_gpa": 41.585, "mean_coordination": 3.395, "mean_bond_length_angstrom": 1.49, "formation_energy_ev_per_atom": -2.725, "static_dielectric_constant": 3.685, "refractive_index": 1.476, "tauc_gap_ev": 8.365, "bulk_modulus_gpa": 29.989, "shear_modulus_gpa": 16.386, "electronic_dielectric_constant": 2.154, "hse06_gap_between_levels_at_gamma_ev": 7.481, "failures": [], "structure_from_the_learned_potential": {"cubic_cell_side_angstrom": 11.104, "positions_angstrom": {"B": [[1.059, 1.588, 2.606], [4.774, 8.6, 6.765], [4.215, 0.251, 8.667], [7.843, 0.423, 1.75], [4.498, 2.401, 9.669], [5.429, 0.276, 0.959], [5.506, 2.581, 4.21], [10.719, 1.012, 8.785], [2.569, 9.453, 6.172], [6.119, 4.513, 5.67], [0.003, 6.543, 0.502], [5.98, 7.529, 2.912], [0.471, 8.846, 1.09], [8.642, 8.018, 10.361], [0.578, 8.894, 7.343], [6.898, 7.254, 9.155], [10.451, 5.865, 4.518], [8.057, 3.743, 0.92], [8.241, 7.676, 1.808], [10.757, 4.742, 7.914], [1.757, 5.714, 4.747], [10.235, 2.829, 1.565]], "O": [[9.759, 1.098, 7.83], [2.338, 3.1, 7.077], [3.921, 9.451, 6.128], [10.509, 9.788, 4.193], [8.251, 7.224, 9.294], [8.327, 7.463, 0.479], [8.504, 4.145, 10.794], [5.344, 3.302, 10.225], [4.458, 2.027, 3.525], [6.759, 3.925, 1.269], [6.52, 0.785, 1.6], [2.171, 6.575, 3.776], [0.081, 0.738, 5.647], [10.537, 7.214, 4.384], [4.228, 0.929, 1.104], [5.028, 1.193, 9.26], [0.191, 7.857, 0.162], [5.363, 3.826, 4.755], [5.087, 5.728, 0.215], [2.77, 6.476, 1.229], [3.154, 2.627, 9.501], [6.492, 10.39, 4.527], [4.021, 8.13, 10.772], [6.312, 8.418, 9.603], [0.943, 5.203, 7.803], [9.26, 5.196, 4.537], [0.876, 1.487, 8.584], [5.542, 10.223, 0.246], [9.196, 8.393, 2.468], [3.671, 5.157, 8.099], [3.205, 0.64, 7.825], [4.923, 7.615, 2.075], [10.429, 3.878, 8.937], [10.44, 0.467, 9.99], [10.835, 3.216, 0.395], [8.347, 0.382, 3.01], [7.209, 7.102, 2.49], [2.606, 5.403, 5.751], [6.134, 8.74, 6.59], [8.62, 0.148, 0.679], [4.37, 10.042, 8.96], [2.144, 2.234, 2.104], [10.605, 5.745, 10.653], [8.91, 3.142, 1.822], [10.892, 2.085, 2.483], [4.278, 7.563, 7.475], [1.889, 8.866, 7.252], [9.649, 2.836, 5.8], [8.291, 8.512, 4.996], [6.184, 6.193, 8.675], [7.389, 4.168, 6.034], [9.188, 9.243, 10.21], [0.33, 6.104, 1.771], [0.503, 5.154, 4.715], [9.777, 5.097, 7.041], [5.512, 5.573, 6.252], [6.665, 1.916, 4.423], [5.802, 7.908, 4.198], [4.191, 3.598, 1.452], [1.289, 8.529, 2.151], [1.873, 9.976, 5.156], [8.519, 0.495, 5.621], [1.239, 0.436, 3.292], [11.038, 10.075, 0.899], [10.468, 8.962, 7.403]], "Si": [[4.93, 6.097, 7.656], [7.492, 0.544, 4.386], [10.095, 4.228, 10.464], [2.375, 4.72, 7.205], [8.98, 4.294, 5.867], [2.344, 1.969, 8.232], [9.598, 8.488, 4.056], [9.815, 10.502, 10.999], [4.223, 6.969, 0.775], [5.056, 9.222, 10.18], [1.653, 6.933, 2.299], [3.758, 2.171, 2.075], [0.612, 10.775, 4.557], [6.726, 8.894, 5.091], [5.354, 4.161, 0.49], [9.781, 1.289, 6.227]]}}, "structure_relaxed_by_dft": {"cubic_cell_side_angstrom": 11.136, "positions_angstrom": {"B": [[1.066, 1.587, 2.613], [4.787, 8.631, 6.782], [4.233, 0.249, 8.695], [7.869, 0.429, 1.743], [4.51, 2.406, 9.704], [5.442, 0.281, 0.954], [5.525, 2.587, 4.226], [10.757, 1.011, 8.806], [2.579, 9.5, 6.206], [6.139, 4.528, 5.693], [11.135, 6.557, 0.502], [5.993, 7.556, 2.915], [0.461, 8.868, 1.09], [8.68, 8.04, 10.39], [0.592, 8.935, 7.388], [6.914, 7.28, 9.193], [10.481, 5.876, 4.532], [8.078, 3.749, 0.917], [8.28, 7.694, 1.811], [10.789, 4.751, 7.935], [1.762, 5.719, 4.753], [10.26, 2.825, 1.564]], "O": [[9.804, 1.095, 7.84], [2.356, 3.105, 7.104], [3.932, 9.493, 6.152], [10.549, 9.809, 4.214], [8.271, 7.246, 9.328], [8.401, 7.48, 0.483], [8.534, 4.158, 10.825], [5.348, 3.318, 10.257], [4.48, 2.04, 3.528], [6.779, 3.94, 1.259], [6.545, 0.786, 1.584], [2.173, 6.577, 3.774], [0.075, 0.753, 5.643], [10.562, 7.229, 4.413], [4.247, 0.949, 1.101], [5.04, 1.196, 9.294], [0.184, 7.873, 0.161], [5.381, 3.832, 4.783], [5.094, 5.746, 0.226], [2.766, 6.505, 1.22], [3.16, 2.627, 9.534], [6.523, 10.421, 4.55], [4.045, 8.149, 10.805], [6.338, 8.45, 9.646], [0.949, 5.2, 7.824], [9.288, 5.207, 4.554], [0.883, 1.492, 8.604], [5.54, 10.252, 0.252], [9.227, 8.405, 2.494], [3.677, 5.179, 8.119], [3.218, 0.642, 7.854], [4.918, 7.623, 2.097], [10.458, 3.89, 8.962], [10.474, 0.46, 10.008], [10.855, 3.216, 0.389], [8.359, 0.372, 3.013], [7.215, 7.142, 2.461], [2.606, 5.409, 5.767], [6.15, 8.764, 6.608], [8.66, 0.168, 0.677], [4.393, 10.068, 8.985], [2.159, 2.236, 2.127], [10.64, 5.75, 10.686], [8.929, 3.135, 1.819], [10.928, 2.085, 2.482], [4.288, 7.585, 7.481], [1.901, 8.922, 7.295], [9.675, 2.856, 5.838], [8.321, 8.548, 5.018], [6.181, 6.23, 8.712], [7.415, 4.198, 6.049], [9.199, 9.28, 10.24], [0.324, 6.123, 1.778], [0.503, 5.167, 4.723], [9.81, 5.117, 7.062], [5.528, 5.587, 6.283], [6.686, 1.917, 4.433], [5.839, 7.938, 4.207], [4.209, 3.607, 1.455], [1.276, 8.546, 2.157], [1.867, 10.016, 5.195], [8.551, 0.512, 5.625], [1.238, 0.428, 3.296], [11.054, 10.095, 0.895], [10.513, 8.994, 7.442]], "Si": [[4.939, 6.12, 7.678], [7.515, 0.548, 4.396], [10.126, 4.237, 10.49], [2.384, 4.729, 7.226], [9.005, 4.315, 5.89], [2.352, 1.971, 8.261], [9.634, 8.511, 4.08], [9.839, 10.538, 11.022], [4.23, 6.99, 0.782], [5.073, 9.249, 10.212], [1.653, 6.948, 2.3], [3.772, 2.182, 2.082], [0.614, 10.809, 4.568], [6.752, 8.923, 5.112], [5.367, 4.177, 0.492], [9.812, 1.303, 6.238]]}}, "run_times": ["melt and quench on the learned potential PET-MAD-S 1.6, 6 runs (98 to 103 atoms): 3,578 to 7,460 s each on 4 vCPUs (AMD EPYC, Intel Xeon).", "r²SCAN+rVV10 relaxation in VASP, 6 runs (98 to 103 atoms): 198 to 1,278 s each on 16 vCPUs (AMD EPYC, Intel Xeon).", "r²SCAN response to a field in VASP, 4 runs (98 to 103 atoms): 693 to 1,843 s each on 16 vCPUs (AMD EPYC, Intel Xeon).", "r²SCAN+rVV10 force constants in VASP, 4 runs (98 to 103 atoms): 379 to 699 s each on 16 vCPUs (AMD EPYC, Intel Xeon).", "r²SCAN+rVV10 elastic constants in VASP, 6 runs (98 to 103 atoms): 739 to 949 s each on 16 vCPUs (AMD EPYC, Intel Xeon).", "HSE06 levels in VASP, 4 runs (98 to 103 atoms): 91 to 173 s each on 16 vCPUs (AMD EPYC, Intel Xeon).", "r²SCAN optical spectrum in VASP, 4 runs (98 to 103 atoms): 321 to 542 s each on 16 vCPUs (AMD EPYC, Intel Xeon).", "r²SCAN response to a field in VASP (again, by damped steps, as the Born charges had missed their sum rule), 2 runs (98 atoms): 947 to 1,131 s each on 16 vCPUs (AMD EPYC, Intel Xeon)."]}